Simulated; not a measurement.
{"formula": "CdS", "space_group": "R3m", "property": "large polarons", "method": {"name": "r²SCAN+rVV10, by Fröhlich's model and Feynman's solution of it, from the band masses, the Born charges and the vibrations at Γ, with the response to a field in r²SCAN", "program": "dft", "known_error": "In our tests on six simple semiconductors and halides, the electrons' coupling lay within 20% of the value that follows from measurements in five (listed by Devreese, arXiv:cond-mat/0004497) and was half of it in CuCl (whose measured phonon we took from memory), and holes, edges of d or f bands and compounds of Pb, Bi or Po weren't tested."}, "notes": ["Masses are in electron masses, at the polar phonons' energy from each band edge, and α is the Fröhlich coupling. The model leaves out short-range forces, which can trap a carrier whatever its α.", "The remaining notes are on the crystal's structure and ground state.", "The gap in r²SCAN+rVV10 is typically 20 to 30% too narrow, by our tests."], "values": {"electron_frohlich_coupling": 0.533, "electron_polaron_binding_meV": 20, "electron_polaron_mass_m_e": 0.17, "hole_frohlich_coupling": 1.25, "hole_polaron_binding_meV": 47, "hole_polaron_mass_m_e": 1.3, "mean_longitudinal_polar_phonon_meV": 37}, "structure": {"cell": {"a": 4.141, "c": 30.343}, "sites": [["Cd", "3a", 0, 0, 0], ["Cd", "3a", 0, 0, 0.2221], ["Cd", "3a", 0, 0, 0.4444], ["S", "3a", 0, 0, 0.0836], ["S", "3a", 0, 0, 0.3057], ["S", "3a", 0, 0, 0.528]], "relaxed_in": "r²SCAN+rVV10", "starting_structure": "a calculated one from the Alexandria database"}, "ground_state": {"method": "r²SCAN+rVV10", "program": "dft", "energy_above_hull_meV_per_atom": 0, "magnetic_order": "none"}, "notes_on_the_results": {"notes": ["ε∞ is 5.42 and ε₀ is 8.78, and 1/ε∞ − 1/ε₀, as a mean over directions, is 0.0705. The longitudinal polar modes that screen most lie at about 37 meV.", "Electrons, at Γ: the conductivity mass is 0.16, and α uses ⟨√m⟩² = 0.16. Summed over the polar modes, α is 0.53, and with a mean phonon of 37 meV the length √(ħ/2mω) is 25.7 Å. The polaron is bound by 19.8 meV, and its mass is 0.17.", "Holes, at Γ: the conductivity mass is 1.0, and α uses ⟨√m⟩² = 0.86, over 3 bands. Summed over the polar modes, α is 1.25, and with a mean phonon of 37 meV the length √(ħ/2mω) is 11.0 Å. The polaron is bound by 47.1 meV, and its mass is 1.3. By direction and band, the masses run from about 0.14 to 2.0 or more, so one mass stands for them only roughly."]}, "run_times": {"this_property": ["r²SCAN+rVV10 finite-difference Γ-point phonons with their ground state (6 atoms, 98 k-points): 19 s on 16 vCPUs (AMD EPYC).", "r²SCAN DFPT permittivity and Born charges with their ground state (6 atoms, 98 k-points, 784-point k-mesh for the density and further k-points of its own for the field's response): 83 s on 4 vCPUs (AMD EPYC).", "r²SCAN+rVV10 single point with band energies (6 atoms, 100 k-points, bands at 56 k-points): 11 s on 4 vCPUs (AMD EPYC).", "Together these used 11 vCPU-minutes."]}}